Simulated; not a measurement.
{"formula": "PbO", "space_group": "Pbcm", "property": "point defect", "of": {"defect": "C on O's site"}, "method": {"name": "DD-RSH-CAM supercell at one k-point, with the atoms held where r²SCAN+rVV10 left them after a search in PBEsol, and corrected for its size", "program": "VASP 6.6.1, with our DFT code for the band gap and the permittivities, and pydefect 0.10.1 for the correction", "known_error": "Four deep acceptors' levels were 0.4 to 1.2 eV deeper than measured."}, "notes": ["Charges from +4 to −2 were calculated, in a supercell of 64 atoms whose images lie 11.1 Å apart. There, at one mean-value k-point, away from Γ, VASP relaxed 22 defect structures with PBEsol, and then, with r²SCAN+rVV10, the best at each charge that the defect held. A relaxation stops, often at its first step in the second functional, once it is predicted to gain under 4 meV more in the first or 8 meV in the second, and that gain is counted. One that runs out of steps may have up to 50 meV left. The size correction (after Kumagai and Oba) uses a static permittivity of 9 to over 200 by axis.", "VASP then ran DD-RSH-CAM on seven of the defect's structures and on the perfect cell, with the atoms held. Those are the states that were stable in r²SCAN or might become so, and the hybrid hasn't tested any other charge. The valence-band top is the perfect cell's highest level, moved by r²SCAN's step from its k-point to the true top, and the gap of 3.4 eV is DD-RSH-CAM's by our DFT code. These values leave out spin–orbit coupling, which narrows the ground state's gap by 0.12 eV. DD-RSH-CAM's share of exact exchange falls from 100% at short range to 16% at long range, which is the inverse of the crystal's electronic permittivity, and is half way between at 0.4 Å.", "In our tests on nine oxides of Zn, Cd or main-group metals, DD-RSH-CAM's gap was always wider than the measured one, by 0.7 eV on average. So this gap may be too wide, and levels may lie nearer one edge or both than is given.", "The remaining notes are on the crystal's structure and ground state.", "The gap in r²SCAN+rVV10 is typically 20 to 30% too narrow, by our tests.", "With spin–orbit coupling a gap in r²SCAN+rVV10 is usually too narrow, so it needn't be nearer the real one than the gap without."], "caution": "Some of these results are doubtful; see the notes after them.", "values": {"host_band_gap_eV": 3.38, "stable_charges": null, "transition_levels": [{"charges": "+4/+3", "above_valence_band_eV": 0.86, "below_conduction_band_eV": 2.53}, {"charges": "+3/-2", "above_valence_band_eV": null, "below_conduction_band_eV": null}]}, "structure": {"cell": {"a": 5.93, "b": 5.509, "c": 4.706}, "sites": [["Pb", "4d", 0.2298, 0.0109, 0.25], ["O", "4d", 0.1329, 0.407, 0.25]], "relaxed_in": "r²SCAN+rVV10", "starting_structure": "a measured one from the Crystallography Open Database"}, "ground_state": {"method": "r²SCAN+rVV10", "program": "our DFT code", "energy_above_hull_meV_per_atom": 0, "magnetic_order": "none"}, "notes_on_the_results": {"notes": ["The study in r²SCAN has these doubts. The closed shell at a charge of 0 came out unstable beside a stable open one, from whose structure it wasn't started. So a lower form or spin of it may have been missed, and its energy and levels aren't settled. The hybrid ran only on its structures, so a level beside a charge of 0 isn't settled here either.", "As the Fermi level rises through the gap, the defect's charge seems to go from +4 to +3, then −2. (+4/+3) lies 0.86 eV above the valence-band top and 2.53 eV below the conduction-band bottom. (+3/−2) isn't settled, and came out 2.57 eV above the valence-band top and 0.82 eV below the conduction-band bottom. It takes more than one electron at once (negative U), and there the charge +2 lies 0.39 eV higher, +1 lies 0.23 eV higher, 0 lies 0.37 eV higher and −1 lies 0.10 eV higher.", "Counting from the valence-band top, the study from r²SCAN+rVV10's energies, in HSE06's gap of 3.0 eV, has (+4/+3) at 0.57 eV; (+3/−1) at 2.00 eV; (−1/−2) at 2.03 eV. That puts (+4/+3) 2.38 eV, (+3/−1) 0.96 eV and (−1/−2) 0.93 eV below HSE06's conduction-band bottom. Not all of that study's levels are settled.", "At a charge of −2, it has 4 Pb at 2.29 to 2.34 Å, where O had 4 Pb at 2.23 to 2.46 Å. At a charge of +3, with one unpaired electron and 69% of the atoms' spin on two Pb, two O and one C, it has 2 O at 1.31 Å and 1 Pb at 2.33 Å, where O had 4 Pb at 2.23 to 2.46 Å (of which 3 Pb are now 2.64 to 4.58 Å away), and lies 2.0 Å off the site, and one Pb atom has moved 1.0 Å away from the defect's site. At a charge of +4, it has 1 O at 1.15 Å, where O had 4 Pb at 2.23 to 2.46 Å (of which 4 Pb are now 2.75 to 3.80 Å away), and lies 1.4 Å off the site, and 2 Pb atoms have moved 0.8 to 0.9 Å away from the defect's site.", "At a charge of +4, DD-RSH-CAM leaves a force of 1.6 eV/Å, net of any in the perfect cell, on an atom, so that state might gain up to some tenths of an eV by relaxing.", "No charge more positive than +4 was calculated, though it may reach one, so a level may be missing. At a charge of +3 it has moved so far that it is really an interstitial beside a vacancy. Only the nearest neighbours are listed, so longer bonds may be left out."]}, "run_times": {"this_property": ["Our DFT code, r²SCAN DFPT permittivity and Born charges with their ground state (8 atoms, 96 k-points, further k-points of its own for the field's response): 9 s on 16 vCPUs (AMD EPYC).", "Our DFT code, RPA@r²SCAN dielectric matrix at one q-point with its ground state (8 atoms, 4 k-points, 641 empty bands, 150 eV screening cutoff): 7 s on 16 vCPUs (AMD EPYC).", "Our DFT code, DD-RSH-CAM single point (8 atoms, 64 k-points): 26 s on 16 vCPUs (AMD EPYC).", "Our DFT code, DD-RSH-CAM's screened stand-in single point with band energies (8 atoms, 64 k-points, bands at 5 k-points): 58 s on 16 vCPUs (AMD EPYC).", "Our DFT code, r²SCAN single point, 2 runs (8 atoms): 4 s (240 k-points) and 5 s (72 k-points) on 4 vCPUs (AMD EPYC 9R45).", "Our DFT code, r²SCAN single point with band energies, 5 runs (8 atoms): from 4 s (72 k-points, bands at 15 k-points) to 12 s (72 k-points, bands at 49 k-points) on 4 vCPUs, summing to 36 s.", "Our DFT code, HSE06 single point with band energies (8 atoms, 64 k-points, bands at 5 k-points): 53 s on 16 vCPUs (AMD EPYC).", "Our DFT code, r²SCAN DFPT Γ-point phonons, permittivity and Born charges with their ground state (8 atoms, 96 k-points, further k-points of its own for the field's response): 20 s on 16 vCPUs (AMD EPYC).", "Our DFT code, r²SCAN DFPT Γ-point phonons with their ground state (8 atoms, 384 k-points): 33 s on 16 vCPUs (AMD EPYC).", "pydefect, finite-size charge corrections, 30 runs: 2 to 4 s each on 4 vCPUs, summing to 96 s.", "Its runs, timed or not, include those on the perfect crystal, and the semilocal search for the defect's structures."]}}